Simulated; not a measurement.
{"formula": "CaCu5Al2", "space_group": "Immm", "property": "optical response and colour of a metal", "method": {"name": "r²SCAN", "program": "dft", "known_error": "In our tests on 21 metals, its reflectance near 633 nm missed the measured one by 4 percentage points in the median, but by 19 to 28 in copper, TiN and AuAl₂, and in an earlier test by 38 in VN."}, "notes": ["The spectrum is that of independent particles, without local fields or spin–orbit coupling. The free electrons' damping isn't calculated, but taken as 0.1 eV. The transitions between bands are smeared by 0.1 eV, and their lifetimes, which would smooth peaks and dips, are left out.", "A reflectance is a flat surface's at normal incidence, and the colour is that of its mirror reflection in daylight. They and ε are means over polarisations. The film is free-standing and has that mean ε, and the sunlight is AM1.5G. The sphere is far smaller than the wavelength, and a value for a range is a mean over photon energy.", "r²SCAN puts the filled d bands of Cu too high, so any transitions from them begin too low, in a true metal by some tenths of an eV.", "The lowest plasmon is taken as the first energy at which ε₁ rises through zero with an ε₂ under 2, or under 5 if that zero is sharp. The strongest peak of energy loss can lie far higher. Over 8 eV ε₁ often grazes zero, so the plasmon can be many eV wide, and another zero could have counted. Its energy hasn't been tested against measurement."], "structure": {"cell": {"a": 3.76, "b": 6.641, "c": 10.011}, "sites": [["Ca", "2a", 0, 0, 0], ["Cu", "2d", 0.5, 0, 0.5], ["Cu", "8l", 0, 0.1844, 0.3717], ["Al", "4j", 0.5, 0, 0.2549]], "relaxed_in": "r²SCAN", "starting_structure": "a calculated one from the Alexandria database"}, "values": {"unscreened_plasma_energy_of_free_electrons_eV": 6.35, "least_unscreened_plasma_energy_over_polarisations_eV": 5.53, "polarisation_of_plasmon_and_onset": "along a", "lowest_plasmon_eV": 12.77, "interband_onset_eV": null, "reflectance_percent": {"450 nm": 60, "550 nm": 81, "633 nm": 86, "650 nm": 86}, "permittivity_at_633_nm": {"ε1": -19, "ε2": 7.1}, "interband_ε2": {"0.5 eV": 108, "0.75 eV": 65, "1 eV": 40, "1.25 eV": 26, "1.5 eV": 18, "2 eV": 6.0, "3 eV": 5.9, "5 eV": 5.2}, "plasmonic_quality_−ε1/ε2_at_633_nm": 2.7, "colour_CIELAB": {"L*": 92, "a*": -1, "b*": 16, "C*": 16}, "sunlight_absorbed_by_an_opaque_piece_percent": 20, "daylight_through_a_10_nm_film_percent": 43, "width_of_hyperbolic_range_eV": 0.0, "absorption_of_a_small_sphere_in_water_um2_per_um3": {"400 to 700 nm": 27, "700 to 1350 nm": 1.9}, "mean_interband_ε2_from_800_to_2500_nm": 46}, "ground_state": {"method": "r²SCAN", "program": "dft", "energy_above_hull_meV_per_atom": 163, "magnetic_order": "none"}, "notes_on_the_results": {"notes": ["The free electrons' plasma energy is 6.35 eV (6.8 along a, 6.7 along b and 5.5 along c). The plasmon is given for light polarised along a, where the crystal conducts best. With the transitions between bands, the lowest plasmon lies at 12.77 eV, where that polarisation's ε₁ rises through zero and ε₂, with the free electrons' part, is 0.85.", "Up to 8 eV, the mean ε₂ of the transitions between bands has a local peak of 6.1 at 4.2 eV. For light polarised along a, the ε₂ of the transitions between bands is already over 1 at 0.3 eV, the lowest energy that is looked at, so no onset is given. A clear window, in which it stays under 1 just above the plasmon, is looked for only where the plasmon lies under 5 eV.", "The absorption of a small sphere of it in water has no strong, clear peak between 0.5 and 5 eV, but rises to 94 μm² per μm³ by 5 eV. The sphere's plasmon needs ε₁ near −3.5 and a small ε₂."]}, "run_times": {"this_property": ["r²SCAN single point with independent-particle optics (8 atoms, 540 k-points, 270-point k-mesh for the optics, 103 bands, k·p interpolation between the k-points): 1.7 min on 4 vCPUs (Intel Xeon)."]}}